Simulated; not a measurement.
{"formula": "CaMg(CO3)2", "space_group": "R-3", "property": "the electronic and static permittivities, Born charges and optical vibrations at Γ", "method": {"name": "the dielectric response, starting from the crystal as relaxed in r²SCAN0", "program": "our DFT code", "run_in": "r²SCAN0", "as_run": ["Our DFT code calculated the response to a field and the vibrations at Γ by perturbation theory in r²SCAN0, for the relaxed crystal. The force constants come from a coarser k-mesh than usual, and are corrected by the change that r²SCAN shows between the two."], "by_quantity": ["birefringence: r²SCAN0, of the electrons alone, at long wavelengths; in size", "refractive index: r²SCAN0, of the electrons alone, at long wavelengths"], "in_general": "Perturbation theory gives the electronic permittivity and, except in most magnets, the Born charges. Where it can't take the ground state's functional, another stands in. Harmonic vibrations give the ions' part. Against measurements, r²SCAN's electronic permittivity was typically 5% off (HSE06's 2%), at worst 31% high or 66% low, and the top frequency 3%. Across 120 crystals, r²SCAN's static permittivity was typically 4% off below 20, and 21% above. Our DFT code gives the electrons' response and force constants. A repeat uses VASP. Our own scripts take slopes where runs give only forces or Berry phases, impose symmetry and sum rules, find the modes, and apply Gonze and Lee's formulas."}, "notes": ["Our DFT code calculated the response to a field and the vibrations at Γ by perturbation theory in r²SCAN0, for the relaxed crystal. The force constants come from a coarser k-mesh than usual, and are corrected by the change that r²SCAN shows between the two."], "values": {"electronic_permittivity": 2.53, "static_permittivity": 7.1, "refractive_index": 1.589, "birefringence": 0.154, "lowest_optical_vibration_at_Γ_in_cm⁻¹": 158, "highest_vibration_at_Γ_without_the_longitudinal_shift_in_cm⁻¹": 1515, "highest_vibration_at_Γ_with_the_longitudinal_shift_in_cm⁻¹": 1655}, "structure": {"cell": {"a": 4.782, "c": 15.901}, "sites": [["Ca", "3a", 0, 0, 0], ["Mg", "3b", 0, 0, 0.5], ["C", "6c", 0, 0, 0.2425], ["O", "18f", 0.0345, 0.282, 0.2436]], "relaxed_in": "r²SCAN0", "starting_structure": "a measured one from the Crystallography Open Database"}, "notes_on_the_results": {"notes": ["Electronic permittivity ε∞, with the ions held: 2.69 in the plane of a and b and 2.20 along c, with a mean of 2.53. Well below the gap and above the vibrations, the mean gives a refractive index of 1.589, and the birefringence is 0.154, with the lower index for a field along c.", "Born charges in e, as means over directions: Ca +2.41, Mg +2.24, C +2.28 (principal values +0.51, +3.17 and +3.17), O −1.54 (principal values −2.47, −1.29 and −0.85).", "Static permittivity, with the ions free and the cell held: 7.53 in the plane of a and b and 6.13 along c, with a mean of 7.06. Of the 4.53 that the ions add to the mean, 1.29 comes from the vibration at 158 cm⁻¹ (kinetic energy 60% O and 36% Ca), 1.15 from that at 363 cm⁻¹ (63% Mg and 31% O) and 0.86 from that at 159 cm⁻¹ (69% O and 27% Ca). The polar vibrations' mean frequency, weighted by what each adds and taken over inverse squares, is 210 cm⁻¹.", "Optical vibrations at Γ, without the longitudinal shift, run from 158 to 1515 cm⁻¹, and number 27. The lowest one's kinetic energy is 60% O and 36% Ca, and the highest one's 74% C and 26% O. With the field that a long polar wave brings, the highest frequency in any direction is 1655 cm⁻¹."]}, "run_times": {"this_calculation": ["Our DFT code, r²SCAN0 DFPT Γ-point phonons with their ground state (10 atoms, 81 k-points): 7.2 min on 16 vCPUs (Intel Xeon).", "Our DFT code, r²SCAN DFPT Γ-point phonons with their ground state, 2 runs (10 atoms): 42 s (81 k-points) and 92 s (98 k-points) on 16 vCPUs (Intel Xeon).", "Our DFT code, r²SCAN0 single point (10 atoms, 25 k-points): 6 s on 16 vCPUs (Intel Xeon).", "Our DFT code, r²SCAN0 DFPT permittivity and Born charges with their ground state (10 atoms, 25 k-points): 46 s on 16 vCPUs (AMD EPYC).", "Together these used 2.7 vCPU-hours."]}}